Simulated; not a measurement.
{"formula": "Ce2HfTiN5", "space_group": "Cmc2_1", "property": "relaxed structure and formation energy", "method": {"name": "r²SCAN", "program": "dft", "known_error": "On compounds other than oxides and halides in our tests, it missed measured formation enthalpies by 0.06 eV per atom and volumes by 1.6% on average. Its competing phases and elements may have used any of our builds. Put on one zero, their energies agreed within 0.13 meV per atom in nine of ten, but about one magnetic run in fifty ended in another state."}, "notes": ["A learned potential took the relaxation's first steps, and DFT finished it. No distortion of lower symmetry was looked for, except any that an order of spins or orbitals brings, so the crystal may be unstable against one.", "The values with spin–orbit coupling rest on a further run, with no atom moved and the spins started along c. All the others leave it out.", "The hull is built from a list of measured and predicted phases of these elements, in the same method. Most of those were relaxed by a learned potential and then loosely by DFT, which in a few left the potential's cell as it was.", "In our tests the cohesive energies of 22 transition metals missed by 0.4 eV per atom on average, and a compound carries its elements' errors in proportion.", "The states at the Fermi level are averaged over about 0.1 eV.", "A label such as Ce1 counts that element's sites, in the structure's order.", "The formation energy is relative to fcc Ce, hcp Hf, ω-Ti (lower in r²SCAN than its usual form) and N₂ molecules.", "Our list of phases has no other structure of this formula, so none was compared.", "r²SCAN leaves the 4f electron of trivalent Ce at the Fermi level, which can make an insulator a metal. A partly filled 4f shell has several states in r²SCAN, and a calculation can end in one that is up to 0.1 eV per atom above the lowest.", "r²SCAN can give a metal moments that are too large, or that the real one lacks, and can choose the wrong order.", "The moment on Ce is the spin alone, without the orbital moment, which opposes the spin and is usually larger."], "caution": "Some of these results are doubtful; see the notes after them.", "structure": {"cell": {"a": 3.365, "b": 13.482, "c": 10.455}, "sites": [["Ce", "4a", 0, 0.112, 0], ["Ce", "4a", 0, 0.1398, 0.4079], ["Hf", "4a", 0, 0.2152, 0.6909], ["Ti", "4a", 0, 0.4824, 0.2244], ["N", "4a", 0, 0.0544, 0.6461], ["N", "4a", 0, 0.2803, 0.0394], ["N", "4a", 0, 0.3076, 0.3161], ["N", "4a", 0, 0.3744, 0.684], ["N", "4a", 0, 0.4942, 0.9048]], "relaxed_in": "r²SCAN", "before_relaxation": {"source": "a calculated one from the Alexandria database", "space_group": "Cmc2_1", "cell": {"a": 3.371, "b": 13.487, "c": 10.383}, "sites": [["Ce", "4a", 0, 0.1132, 0], ["Ce", "4a", 0, 0.1398, 0.4067], ["Hf", "4a", 0, 0.2148, 0.6909], ["Ti", "4a", 0, 0.4815, 0.2258], ["N", "4a", 0, 0.0538, 0.6449], ["N", "4a", 0, 0.2805, 0.0417], ["N", "4a", 0, 0.3104, 0.3214], ["N", "4a", 0, 0.3734, 0.6892], ["N", "4a", 0, 0.4939, 0.9094]]}}, "values": {"formation_energy_eV_per_atom": -1.749, "energy_above_hull_meV_per_atom": 39, "cohesive_energy_eV_per_atom": 6.52, "band_gap_eV": 0.0, "states_at_fermi_level_per_eV_per_atom": 0.49, "unenhanced_sommerfeld_coefficient_mJ_per_K2_per_mol_of_atoms": 1.16, "density_g_per_cm3": 8.07, "volume_Å3_per_atom": 13.18, "magnetic_order": "antiferromagnetic", "kind_of_order_is_decided_in_this_method": false, "net_moment_μB_per_formula_unit": 0.0, "formation_energy_with_spin_orbit_eV_per_atom": -1.751, "band_gap_with_spin_orbit_eV": 0.0, "states_at_fermi_level_with_spin_orbit_per_eV_per_atom": 0.52, "dimensions_of_bonding": 3, "is_polar": true, "nearest_neighbours_Å": {"Ti–N": 1.91, "Hf–N": 2.15, "Ce–N": 2.31}, "neighbours": {"Ce1": "8 N at 2.31 to 2.78 Å, 5 Ce (2 at 3.37, 1 at 3.53 and 2 at 3.87 Å), 4 Ti (2 at 3.37 and 2 at 3.57 Å) and 3 Hf (2 at 3.50 and 1 at 3.52 Å)", "Ce2": "8 N at 2.43 to 2.89 Å, 3 Hf (1 at 3.13 and 2 at 3.44 Å), 2 Ti at 3.32 Å and 5 Ce (2 at 3.37, 1 at 3.53 and 2 at 3.87 Å)", "Hf": "6 N (3 at 2.15, 1 at 2.22 and 2 at 2.31 Å), 6 Ce at 3.13 to 3.52 Å, 2 Ti at 3.17 Å and 2 Hf at 3.37 Å [HfN₆ octahedron, angles 81 to 103°]", "Ti": "5 N (4 at 1.91 to 1.98 and 1 at 2.54 Å), 2 Hf at 3.17 Å, 6 Ce (2 at 3.32, 2 at 3.37 and 2 at 3.57 Å) and 2 Ti at 3.37 Å", "N1": "2 Ti at 1.94 Å (121° apart), 1 Hf at 2.22 Å and 2 Ce at 2.71 and 2.74 Å", "N2": "3 Ce (1 at 2.31 and 2 at 2.43 Å) and 2 Hf at 2.31 Å", "N3": "2 Hf at 2.15 Å (103° apart), 3 Ce (1 at 2.46 and 2 at 2.78 Å) and 1 Ti at 2.54 Å", "N4": "1 Ti at 1.98 Å, 1 Hf at 2.15 Å (Ti–N–Hf 166°) and 4 Ce (2 at 2.56 and 2 at 2.89 Å)", "N5": "1 Ti at 1.91 Å and 4 Ce (2 at 2.47 and 2 at 2.52 Å)"}, "lowest_mixture_of_other_formulas": [{"formula": "Ce3Ti2N6", "space_group": "I4/mmm", "share_of_atoms": 0.611, "formation_energy_eV_per_atom": -1.763, "structure_is_from": "Alexandria"}, {"formula": "CeHf3N5", "space_group": "Cmcm", "share_of_atoms": 0.333, "formation_energy_eV_per_atom": -1.927, "structure_is_from": "our own calculations"}, {"formula": "Ce3N4", "space_group": "R-3m", "share_of_atoms": 0.043, "formation_energy_eV_per_atom": -1.582, "structure_is_by_analogy": true}, {"formula": "N2", "space_group": "Pa-3", "share_of_atoms": 0.012, "formation_energy_eV_per_atom": -0.016, "structure_is_from": "the Materials Project"}], "energy_above_that_mixture_meV_per_atom": 39}, "notes_on_the_results": {"notes": ["Through its 8 N, Ce1 shares faces with 3 Ce, edges with 3 Ce, 3 Hf and 4 Ti, and corners with 4 Ce and 3 Hf. Through its 8 N, Ce2 shares faces with 3 Ce and 1 Hf, edges with 3 Ce, 2 Hf and 2 Ti, and corners with 4 Ce, 2 Hf and 3 Ti. Through its 6 N, Hf shares a face with 1 Ce, edges with 5 Ce, 2 Hf and 2 Ti, and corners with 5 Ce and 1 Ti. Through its 5 N, Ti shares edges with 6 Ce and 2 Hf, and corners with 3 Ce, 1 Hf and 2 Ti (Ti–N–Ti 121°).", "The magnetic order is undecided, since the lowest states are too close to rank with confidence."]}, "run_times": {"relaxation_and_ground_state": ["The learned potential PET-MAD, first guess at the structure, which DFT may not use (18 atoms): 15 s on 4 vCPUs (Intel Xeon).", "r²SCAN single point, 2 runs (18 atoms): 57 s (180 k-points, light settings) and 84 s (81 k-points, spin-polarised) on 4 vCPUs (Intel Xeon).", "r²SCAN single point, 18 runs (spin-polarised): from 11 s (18 atoms, 192 k-points, light settings) to 4.2 min (36 atoms, 96 k-points, light settings) on 16 vCPUs, summing to 23 min.", "r²SCAN relaxation (18 atoms, 180 k-points, spin-polarised, 7 steps): 93 s on 16 vCPUs (Intel Xeon).", "r²SCAN single point (36 atoms, 96 k-points, spin-polarised, light settings): 18 min on 32 vCPUs (Intel Xeon).", "r²SCAN single point with band energies (36 atoms, 216 k-points, bands at 114 k-points, spin-polarised): 88 s on 16 vCPUs (AMD EPYC).", "r²SCAN single point with density of states (36 atoms, 48 k-points, 384-point k-mesh for the density of states, spin-polarised): 2.4 min on 16 vCPUs (Intel Xeon).", "r²SCAN+SOC single point with density of states (36 atoms, 48 k-points, 384-point k-mesh for the density of states): 6.2 min on 16 vCPUs (Intel Xeon).", "Together these used 19 vCPU-hours."]}}